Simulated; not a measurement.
{"reaction": "[Cu(H₂O)₄]⁺ + C₃H₄N₂ ⇌ [Cu(C₃H₄N₂)(H₂O)₂]⁺ + 2 H₂O", "what": "Binding of C₃H₄N₂, to give Cu(I) with 1 × imidazole, at a net charge of +1", "ligand": {"name": "imidazole", "as_a_neutral_molecule": "C₃H₄N₂", "SMILES_without_its_movable_protons,_and_with_its_donors_numbered": "c1c[n-:1]c[n:2]1"}, "about": "An equilibrium in water at 25 °C and infinite dilution, of the sort that decides what wet etches, cleans and polishes dissolve and keep in solution. A complex here has one central atom, and is given in its lowest form found, with whatever number of bound waters that has. Ions and ligands are crossed to fill series, so many of these species would really precipitate, polymerise or react further, or form too slowly to be seen, and none of that is considered.", "series": ["Binding of C₃H₄N₂, to give M(I) with 1 × imidazole, at a net charge of +1", "Binding of L, with a charge of 0, to give Cu(I) with 1 × L, at a net charge of +1", "Binding of C₃H₄N₂, to give Cu(I) with n × imidazole, at a net charge of +1"], "method": {"solvent": "There are two models of the water, both inside a continuum. The fuller one gives each solute 12 explicit outer waters, beyond any that are bound to its centre. The other has no outer waters. The continuum has no hydrogen bonds, and hydrates small or highly charged ions too weakly, so without outer waters a reaction that neutralises charge is often too favourable by many powers of ten.", "structures": "The learned potential OrbMol-v2, with a cheap continuum and corrections from DFT, searched the number of bound waters, the donors, the protons' places, the shape and the conformation. The lowest forms were then relaxed in B3LYP-D4 by PySCF, in C-PCM water with SMD's radii, with def2-SVP on H to F, def2-TZVP on heavier atoms (less the main groups' f functions), and diffuse functions on N, chalcogens and halogens. They were ranked by their free energy in ωB97M-V, the main method, less 8 kJ/mol for each bound water, which is our estimate of its gain from outer waters. The lowest was given outer waters, as were any close second and any likely form with one or two more bound waters, which may last only among outer ones. The lowest of those was then taken, by that method and the potential's vibrations, or by DFT's own where those were in doubt. It's used in every method. The model with no outer waters uses the form from which that cluster was begun, which needn't be its own lowest. Except under its clusters, a species is described below as it is with no outer waters.", "outer_waters": "The learned potential searched about 250 arrangements of the outer waters on that form, and B3LYP-D4 relaxed the whole of the likeliest cluster in which the solute keeps its protons and ligands. Its vibrations are from one-sided differences of DFT's forces, less the potential's estimate of their anharmonic error. A solute X has the chemical potential of X(H₂O)₁₂, less that of (H₂O)₁₂ at a twelfth of the liquid's concentration. One minimum so stands for the liquid's many arrangements. Bound waters may come off as it relaxes, which leaves more than 12 outer ones, and those further ones are subtracted at water's own chemical potential. The solute's conformation isn't searched again among the waters, so it may keep an inner hydrogen bond that they would really open. A free ligand, or an ion with only water's ligands, usually has the mean of two or three independent searches. Any CCSD(T) value with outer waters is ωB97M-V's, plus what CCSD(T) changes in the reaction without them, in which each proton is for this counted as H₃O⁺ less H₂O. There is none if a species has another form among the waters.", "free_energies": "All methods share the terms for nuclear motion: a rigid rotor with B3LYP-D4's unscaled harmonic vibrations, from differences of its forces, with Grimme's free-rotor entropy for modes under about 100 cm⁻¹. Small imaginary wavenumbers, which waters' nearly free turns often give, count as real. The terms include the spin's multiplicity and the symmetry number, which for a complex and its clusters is that of its donors on the nearest ideal polyhedron, halved if it's chiral and its ligand isn't. A linear complex has the whole molecule's, if that is larger. Other forms, conformers and orbital degeneracy aren't counted. Solutes are at 1 mol/L, and water is the pure liquid.", "energies": "Final energies are single points by PySCF, in the def2-TZVPD basis with density fitting, in SMD's continuum of water at 25 °C, with SMD18's radii for Br and I and at least 2 Å for each metal. Elements past Kr have def2's scalar-relativistic core potentials, and there is no other relativity, no spin–orbit coupling and no counterpoise correction. The second continuum is C-PCM, with 1.2 times the van der Waals radii (1.32 Å for H, and at least 2.4 Å for metals) and no surface tensions. The values in a vacuum are on the same structures. There most ions with two or more negative charges don't bind their last electrons, which only the basis holds in. CCSD(T) is a composite estimate of its basis limit in a vacuum, with ωB97M-V's solvation energy added: Hartree–Fock in quadruple zeta, MP2's correlation extrapolated from triple and quadruple zeta (both by PySCF), and Psi4's DLPNO-CCSD(T) less its local MP2 in triple zeta, with its normal cut-offs, but for a tight one on pairs and looser ones on triples. The bases are jun-cc-pV(n+d)Z for H, B to F and Al to Cl, cc-pwCVnZ for the d block, and aug-cc-pwCVnZ less its highest diffuse shell for the heavier p block, with core potentials from Cu on. The d block's outer cores and the heavier p block's d shells are correlated, and other cores are frozen. On 14 small reactions of ours, the local approximation was 0.014 eV (0.6% of their mean size) from canonical CCSD(T) on average, and at most 0.04 eV (3%), and bound every complex a little too weakly.", "water": "With outer waters, a water molecule's chemical potential is the step from (H₂O)₁₂ to (H₂O)₁₃, by the means of about 16 searches of each. Without them, it's that of one molecule in the continuum, at 55.34 mol/L.", "properties": "Charges, spins and Wiberg's bond orders are of ωB97M-V's orbitals in SMD, in intrinsic atomic orbitals that are built on the free atoms' Hartree–Fock orbitals. The frontier levels are that calculation's too, where the lowest empty one is often a diffuse state, and the dipole is about the centre of mass.", "tests": "Of 464 species that were searched again with twice the starts, 13 came out over 14 kJ/mol lower with outer waters, which is 2.5 powers of ten in a constant, and 13 as much higher. The largest fall was 25 kJ/mol. Of 925 searches of outer waters on ions that had several, 1 ended over 25 kJ/mol above their middle one, or the lower of two. Such a stray is left out, but wouldn't be noticed in a complex with a ligand, which nearly always has only one. In 189 reactions with no outer waters, ωB97M-V/def2-QZVPPD was 2.9 kJ/mol from the main method on average (4.2% of their free energies' mean size). In 189 reactions with no outer waters, ωB97M-V by Psi4 was 0.9 kJ/mol from the main method on average (1.3% of their free energies' mean size).", "runs": "The runs below include those on rival forms, whose warnings needn't apply to the forms that are used."}, "doubts": ["Some of these results are doubtful; see the notes after them."], "results": [{"model": "with 12 outer waters", "equation": "[Cu(H₂O)₄]⁺ + C₃H₄N₂ ⇌ [Cu(C₃H₄N₂)(H₂O)₂]⁺ + 2 H₂O", "known_error": "Against 553 binding constants that were measured, or follow from measured constants, ωB97M-V's values with 12 outer waters were 2.5 powers of ten off on average (50% of their mean size), with a mean error of +1.8. The other methods' average misses were: PBE0-D3(BJ) 3.3, r²SCAN-D4 2.9, CCSD(T) 2.5 (on 131). Between like-charged cases that differ only in the ion or the ligand, the 2741 changes were off by 67% of their measured mean size, and 92% of the 1754 of a power of ten or more had the right sign. Within one oxidation state, the 2708 changes were off by 67% of their measured mean size, and 92% of the 1736 of a power of ten or more had the right sign. The check of ωB97M-V, whose marks were 2 powers of ten, 50% and 85%, was missed. For the 270 with a ligand that we class, like this one, as binding by one donor, the mean error was +0.3, with a standard deviation of 1.9. For the 8 with this case's charges, the mean error was +0.3, with a standard deviation of 1.5. For the 5 with this ion, the mean error was −1.1, with a standard deviation of 1.3. For the 24 with this ligand, the mean error was +1.0, with a standard deviation of 1.2.", "scatter": "Independent searches of one solute's outer waters scatter by about 6 kJ/mol, which here is a standard deviation of about 1.4 in the value.", "log₁₀ K of binding": {"ωB97M-V": 5.1, "PBE0-D3(BJ)": 6.2, "r²SCAN-D4": 6.6, "CCSD(T)": 8.2}, "agreement": "The 4 methods agree in sign, and span 3.1, or 61% of ωB97M-V's value. They share the structures and the model of the water, whose errors aren't in that spread."}, {"model": "with no outer waters", "equation": "[Cu(H₂O)₄]⁺ + C₃H₄N₂ ⇌ [Cu(C₃H₄N₂)(H₂O)₂]⁺ + 2 H₂O", "known_error": "Against 553 binding constants that were measured, or follow from measured constants, ωB97M-V's values with no outer waters were 9.3 powers of ten off on average (185% of their mean size), with a mean error of +9.3. The other methods' average misses were: PBE0-D3(BJ) 10.0, r²SCAN-D4 10.1, LC-ωPBE-D3(BJ) 10.4, CCSD(T) 9.1 (on 188). Between like-charged cases that differ only in the ion or the ligand, the 2741 changes were off by 121% of their measured mean size, and 93% of the 1754 of a power of ten or more had the right sign. Within one oxidation state, the 2708 changes were off by 120% of their measured mean size, and 93% of the 1736 of a power of ten or more had the right sign. The check of ωB97M-V, whose marks were 2 powers of ten, 50% and 85%, was missed. For the 270 with a ligand that we class, like this one, as binding by one donor, the mean error was +6.9, with a standard deviation of 5.1. For the 8 with this case's charges, the mean error was +3.2, with a standard deviation of 1.3. For the 5 with this ion, the mean error was +1.9, with a standard deviation of 2.8. For the 24 with this ligand, the mean error was +1.2, with a standard deviation of 1.1.", "log₁₀ K of binding": {"ωB97M-V": 7.1, "PBE0-D3(BJ)": 8.3, "r²SCAN-D4": 9.1, "LC-ωPBE-D3(BJ)": 9.2, "CCSD(T)": 10.2}, "agreement": "The 5 methods agree in sign, and span 3.1, or 44% of ωB97M-V's value. They share the structures and the model of the water, whose errors aren't in that spread.", "in_another_continuum": {"ωB97M-V in C-PCM": 6.9}}], "free_energy's_parts_kJ_per_mol": {"ωB97M-V energy in a vacuum": -39.6, "ωB97M-V SMD solvation": 1.8, "B3LYP-D4 nuclear motion, with spin and symmetry": -3.0, "total with no outer waters": -40.8, "ωB97M-V change to the model with outer waters": 11.5, "total with 12 outer waters": -29.3}, "species": [{"species": "[Cu(H₂O)₄]⁺", "spin": "singlet", "coordination_number": 4, "shape": "tetrahedral", "bonds_to_the_centre": [{"donor": "H₂O", "B3LYP-D4_lengths_Å": [2.13, 2.135, 2.158, 2.171], "ωB97M-V_bond_orders": [0.12, 0.11, 0.1, 0.1]}], "ωB97M-V_charges_e": {"Cu": 0.76, "H₂O, on average": 0.06}, "most_positive_proton": {"on": "O", "ωB97M-V_charge_e": 0.43, "B3LYP-D4_bond_length_Å": 0.97}, "ωB97M-V_levels_eV": {"highest filled": -8.526, "lowest empty": 0.333}, "ωB97M-V_dipole_D": 4.19, "ωB97M-V_SMD_solvation_energy_kJ_per_mol": -285.2, "CCSD_T1_diagnostic": 0.0129, "B3LYP-D4_zero_point_energy_kJ_per_mol": 247.7, "B3LYP-D4_symmetric_stretch_of_the_bonds_to_the_centre_cm⁻¹": 277, "symmetry_number": 12, "searched": {"relaxations by the learned potential": 264, "constitutions ranked by DFT": 9, "forms that DFT began to relax": 6}, "other_forms": [{"form": "[Cu(H₂O)₃]⁺", "spin": "singlet", "shape": "T-shaped", "donors": {"H₂O": 3}, "free_energy_above_it_with_no_outer_waters_kJ_per_mol": {"ωB97M-V": -3.2, "PBE0-D3(BJ)": -3.8, "r²SCAN-D4": -4.4, "LC-ωPBE-D3(BJ)": -6.5}}, {"form": "[Cu(H₂O)₂]⁺", "spin": "singlet", "shape": "linear", "donors": {"H₂O": 2}, "free_energy_above_it_with_no_outer_waters_kJ_per_mol": {"ωB97M-V": -0.9, "PBE0-D3(BJ)": -2.3, "r²SCAN-D4": 0.8, "LC-ωPBE-D3(BJ)": -6.2}}], "forms_compared_with_outer_waters": {"about": "Each is from its own search, and as DFT left it. Their free energies are by ωB97M-V and the learned potential's vibrations, and are unsure by about 10 kJ/mol. ", "forms": [{"form": "[Cu(H₂O)₄]⁺", "spin": "singlet", "shape": "tetrahedral", "donors": {"H₂O": 4}, "free_energy_kJ_per_mol": 0}, {"form": "[Cu(H₂O)₃]⁺", "spin": "singlet", "shape": "trigonal planar", "donors": {"H₂O": 3}, "free_energy_kJ_per_mol": 6}]}, "its_clusters_with_outer_waters": [{"hydrogen_bonds_given_to_the_outer_waters": 8, "hydrogen_bonds_taken_from_them": 4, "ωB97M-V_charge_on_them_e": 0.31, "B3LYP-D4_bonds_to_the_centre_Å": {"H₂O": [2.062, 2.175, 2.176, 2.201]}, "ωB97M-V_chemical_potential_less_that_with_no_outer_waters_kJ_per_mol": -1.8}, {"hydrogen_bonds_given_to_the_outer_waters": 8, "hydrogen_bonds_taken_from_them": 4, "ωB97M-V_charge_on_them_e": 0.32, "B3LYP-D4_bonds_to_the_centre_Å": {"H₂O": [2.064, 2.183, 2.183, 2.208]}, "ωB97M-V_chemical_potential_less_that_with_no_outer_waters_kJ_per_mol": -3.8}]}, {"species": "C₃H₄N₂", "spin": "singlet", "the_ligands'_movable_protons_are_on": {"ring N": 1}, "most_positive_proton": {"on": "N", "ωB97M-V_charge_e": 0.364, "B3LYP-D4_bond_length_Å": 1.018}, "ωB97M-V_most_negative_donor's_charge_e": -0.49, "ωB97M-V_levels_eV": {"highest filled": -8.855, "lowest empty": 1.302}, "ωB97M-V_dipole_D": 5.42, "ωB97M-V_SMD_solvation_energy_kJ_per_mol": -39.2, "CCSD_T1_diagnostic": 0.0121, "B3LYP-D4_zero_point_energy_kJ_per_mol": 186.9, "symmetry_number": 1, "searched": {"relaxations by the learned potential": 132, "constitutions ranked by DFT": 1, "forms that DFT began to relax": 1}, "its_clusters_with_outer_waters": [{"hydrogen_bonds_given_to_the_outer_waters": 1, "hydrogen_bonds_taken_from_them": 1, "ωB97M-V_charge_on_them_e": -0.06, "ωB97M-V_chemical_potential_less_that_with_no_outer_waters_kJ_per_mol": 12.3}, {"hydrogen_bonds_given_to_the_outer_waters": 1, "hydrogen_bonds_taken_from_them": 2, "ωB97M-V_charge_on_them_e": -0.07, "ωB97M-V_chemical_potential_less_that_with_no_outer_waters_kJ_per_mol": 14.3}, {"hydrogen_bonds_given_to_the_outer_waters": 1, "hydrogen_bonds_taken_from_them": 2, "ωB97M-V_charge_on_them_e": -0.08, "ωB97M-V_chemical_potential_less_that_with_no_outer_waters_kJ_per_mol": 11.4}]}, {"species": "[Cu(C₃H₄N₂)(H₂O)₂]⁺", "spin": "singlet", "coordination_number": 3, "shape": "distorted T-shaped", "opposite_each_other": ["H₂O and ring N of C₃H₄N₂"], "bonds_to_the_centre": [{"donor": "ring N of C₃H₄N₂", "B3LYP-D4_lengths_Å": [1.906], "ωB97M-V_bond_orders": [0.28]}, {"donor": "H₂O", "B3LYP-D4_lengths_Å": [1.976, 2.325], "ωB97M-V_bond_orders": [0.17, 0.06]}], "ωB97M-V_charges_e": {"Cu": 0.72, "C₃H₄N₂": 0.15, "H₂O, on average": 0.06}, "the_ligands'_movable_protons_are_on": {"ring N": 1}, "most_positive_proton": {"on": "O", "ωB97M-V_charge_e": 0.441, "B3LYP-D4_bond_length_Å": 0.971}, "ωB97M-V_levels_eV": {"highest filled": -8.844, "lowest empty": 0.556}, "ωB97M-V_dipole_D": 4.77, "ωB97M-V_SMD_solvation_energy_kJ_per_mol": -261.0, "CCSD_T1_diagnostic": 0.0157, "B3LYP-D4_zero_point_energy_kJ_per_mol": 318.0, "symmetry_number": 1, "searched": {"relaxations by the learned potential": 528, "constitutions ranked by DFT": 21, "forms that DFT began to relax": 10}, "other_forms": [{"form": "[Cu(C₃H₄N₂)(H₂O)₃]⁺", "spin": "singlet", "shape": "tetrahedral", "donors": {"ring N of C₃H₄N₂": 1, "H₂O": 3}, "the_ligands'_movable_protons_are_on": {"ring N": 1}, "free_energy_above_it_with_no_outer_waters_kJ_per_mol": {"ωB97M-V": 9.8, "PBE0-D3(BJ)": 10.9, "r²SCAN-D4": 6.4, "LC-ωPBE-D3(BJ)": 12.8}}, {"form": "[Cu(C₃H₄N₂)(H₂O)]⁺", "spin": "singlet", "shape": "linear", "donors": {"ring N of C₃H₄N₂": 1, "H₂O": 1}, "the_ligands'_movable_protons_are_on": {"ring N": 1}, "free_energy_above_it_with_no_outer_waters_kJ_per_mol": {"ωB97M-V": -4.0, "PBE0-D3(BJ)": -5.2, "r²SCAN-D4": -0.1, "LC-ωPBE-D3(BJ)": -6.3}}], "B3LYP-D4_harmonic_wavenumbers_cm⁻¹": "90i 20 67 71 97 105 164 165 195 255 279 374 392 415 594 616 654 685 764 854 893 932 965 1082 1099 1144 1203 1284 1367 1457 1536 1572 1577 1578 3273 3284 3292 3597 3748 3763 3818 3842", "B3LYP-D4_atoms_Å": "Cu 0.000 0.000 0.000; C 2.608 3.106 -0.648; C 2.305 1.769 -0.618; N 0.986 1.616 -0.224; C 0.502 2.840 -0.021; N 1.457 3.758 -0.268; H 3.520 3.640 -0.901; H 2.938 0.916 -0.850; H -0.508 3.088 0.296; O -0.541 -1.898 0.091; O -2.047 0.604 0.921; H -2.262 1.536 0.755; H -0.134 -2.503 -0.551; H -1.499 -2.052 0.027; H 1.338 4.767 -0.185; H -2.792 0.110 0.543", "forms_compared_with_outer_waters": {"about": "Each is from its own search, and as DFT left it. Their free energies are by ωB97M-V and the learned potential's vibrations, and are unsure by about 10 kJ/mol. ", "forms": [{"form": "[Cu(C₃H₄N₂)(H₂O)₂]⁺", "spin": "singlet", "shape": "T-shaped", "donors": {"ring N of C₃H₄N₂": 1, "H₂O": 2}, "the_ligands'_movable_protons_are_on": {"ring N": 1}, "free_energy_kJ_per_mol": 0}, {"form": "[Cu(C₃H₄N₂)(H₂O)₃]⁺", "spin": "singlet", "shape": "seesaw", "donors": {"ring N of C₃H₄N₂": 1, "H₂O": 3}, "the_ligands'_movable_protons_are_on": {"ring N": 1}, "free_energy_kJ_per_mol": 15}]}, "its_clusters_with_outer_waters": [{"hydrogen_bonds_given_to_the_outer_waters": 5, "hydrogen_bonds_taken_from_them": 2, "ωB97M-V_charge_on_them_e": 0.22, "B3LYP-D4_bonds_to_the_centre_Å": {"ring N of C₃H₄N₂": [1.897], "H₂O": [1.937, 2.436]}, "ωB97M-V_chemical_potential_less_that_with_no_outer_waters_kJ_per_mol": 3.3}], "the_first_cluster's_B3LYP-D4_atoms_Å": "Cu 0.000 0.000 0.000; C 2.358 3.343 -0.249; C 2.195 1.981 -0.317; N 0.848 1.687 -0.178; C 0.219 2.853 -0.031; N 1.098 3.868 -0.075; H 3.244 3.969 -0.309; H 2.942 1.204 -0.454; H -0.849 2.986 0.119; O -0.578 -1.835 0.222; O -2.123 0.733 0.943; H -2.621 1.578 1.059; H -0.262 -2.503 -0.446; H -1.564 -1.925 0.318; H 0.840 4.857 0.092; H -2.762 -0.006 0.907; O -4.563 2.556 3.815; H -3.938 1.959 4.311; H -5.355 2.020 3.659; O 0.042 6.318 0.852; H -0.643 6.742 0.312; H -0.452 5.774 1.521; O -1.146 4.674 2.674; H -0.454 4.005 2.892; H -1.868 4.161 2.246; O -0.784 0.551 3.306; H -1.280 0.615 2.450; H -0.438 -0.368 3.312; O -3.229 3.157 1.549; H -3.806 3.624 0.926; H -3.791 2.962 2.347; O 0.391 -3.578 -1.553; H 0.056 -4.483 -1.450; H 0.181 -3.340 -2.470; O -2.802 0.984 5.142; H -2.058 0.814 4.515; H -3.222 0.102 5.274; O 0.790 2.779 3.345; H 0.296 1.921 3.315; H 1.474 2.699 2.663; O -3.942 -1.533 5.436; H -3.543 -2.040 4.688; H -4.892 -1.514 5.246; O -2.753 -2.871 3.334; H -1.777 -2.703 3.299; H -2.849 -3.833 3.402; O -3.196 -1.830 0.838; H -3.893 -2.276 0.334; H -3.171 -2.265 1.727; O -0.143 -2.152 2.964; H -0.120 -2.150 1.980; H 0.628 -2.662 3.254"}], "notes_on_the_results": {"doubts": ["[Cu(C₃H₄N₂)(H₂O)₂]⁺: In a cluster with outer waters: It has an imaginary wavenumber of 164i cm⁻¹, which was counted as real, so it may not be a minimum."]}, "run_times": ["a search by a learned potential (OrbMol-v2, with a cheap continuum), with single points by B3LYP-D4 in C-PCM water in PySCF, 4 runs (3 to 22 atoms): 18 to 229 s each on 8 vCPUs (AMD EPYC, Intel Xeon).", "relaxation of the likeliest forms by B3LYP-D4 in C-PCM water, in PySCF, 3 runs (3 to 13 atoms): 17 to 305 s each on 4 vCPUs (AMD EPYC).", "a search by a learned potential (OrbMol-v2, with a cheap continuum), with single points and forces by B3LYP-D4 in C-PCM water in PySCF, 3 runs (13 to 19 atoms): 83 to 393 s each on 8 vCPUs (AMD EPYC, Intel Xeon).", "vibrations by B3LYP-D4 in C-PCM water, in PySCF, 6 runs (3 to 13 atoms): 5 to 334 s each on 4 vCPUs (AMD EPYC).", "def2-TZVPD single points in PySCF, in four functionals in SMD water, and in ωB97M-V also in C-PCM and a vacuum, 10 runs (3 to 19 atoms): 11 to 544 s each on 4 vCPUs (AMD EPYC, Intel Xeon).", "a search of outer waters by a learned potential (OrbMol-v2, with a cheap continuum), 9 runs (45 to 55 atoms): 643 to 1,486 s each on 32 vCPUs (AMD EPYC).", "relaxation with outer waters by B3LYP-D4 in C-PCM water, in PySCF, 9 runs (45 to 55 atoms): 362 to 1,016 s each on 16 vCPUs (AMD EPYC, Intel Xeon).", "def2-TZVPD single points in PySCF, in three functionals in SMD water, 8 runs (45 to 52 atoms): 519 to 1,149 s each on 16 vCPUs (AMD EPYC, Intel Xeon).", "vibrations with outer waters by B3LYP-D4 in C-PCM water, in PySCF, 9 runs (45 to 52 atoms): 1,102 to 1,928 s each on 32 vCPUs (AMD EPYC, Intel Xeon).", "relaxation of the likeliest forms by B3LYP-D4 in C-PCM water, in PySCF, 3 runs (16 to 19 atoms): 70 to 411 s each on 8 vCPUs (AMD EPYC, Intel Xeon).", "vibrations by B3LYP-D4 in C-PCM water, in PySCF, 2 runs (16 to 19 atoms): 227 to 295 s each on 16 vCPUs (AMD EPYC, Intel Xeon).", "def2-TZVPD single points in PySCF, in three functionals in SMD water (55 atoms): 747 s on 32 vCPUs (AMD EPYC)."]}